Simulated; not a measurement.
{"formula": "Hf6NbRh5", "space_group": "Immm", "property": "optical response and colour of a metal", "method": {"name": "r²SCAN", "program": "dft", "known_error": "In our tests on 21 metals, its reflectance near 633 nm missed the measured one by 4 percentage points in the median, but by 19 to 28 in copper, TiN and AuAl₂, and in an earlier test by 38 in VN."}, "notes": ["The spectrum is that of independent particles, without local fields or spin–orbit coupling. The free electrons' damping isn't calculated, but taken as 0.1 eV. The transitions between bands are smeared by 0.1 eV, and their lifetimes, which would smooth peaks and dips, are left out.", "A reflectance is a flat surface's at normal incidence, and the colour is that of its mirror reflection in daylight. They and ε are means over polarisations. The film is free-standing and has that mean ε, and the sunlight is AM1.5G. The sphere is far smaller than the wavelength, and a value for a range is a mean over photon energy.", "The lowest plasmon is taken as the first energy at which ε₁ rises through zero with an ε₂ under 2, or under 5 if that zero is sharp. The strongest peak of energy loss can lie far higher. Over 8 eV ε₁ often grazes zero, so the plasmon can be many eV wide, and another zero could have counted. Its energy hasn't been tested against measurement."], "values": {"unscreened_plasma_energy_of_free_electrons_eV": 3.82, "least_unscreened_plasma_energy_over_polarisations_eV": 3.33, "polarisation_of_plasmon_and_onset": "along b", "lowest_plasmon_eV": 12.72, "interband_onset_eV": null, "reflectance_percent": {"450 nm": 47, "550 nm": 53, "633 nm": 59, "650 nm": 59}, "permittivity_at_633_nm": {"ε1": -4.3, "ε2": 21}, "interband_ε2": {"0.5 eV": 83, "0.75 eV": 54, "1 eV": 40, "1.25 eV": 34, "1.5 eV": 29, "2 eV": 20, "3 eV": 14, "5 eV": 13}, "plasmonic_quality_−ε1/ε2_at_633_nm": 0.21, "colour_CIELAB": {"L*": 78, "a*": 2, "b*": 6, "C*": 6}, "sunlight_absorbed_by_an_opaque_piece_percent": 39, "daylight_through_a_10_nm_film_percent": 25, "width_of_hyperbolic_range_eV": 0.0, "absorption_of_a_small_sphere_in_water_um2_per_um3": {"400 to 700 nm": 16, "700 to 1350 nm": 4.6}, "mean_interband_ε2_from_800_to_2500_nm": 45}, "structure": {"cell": {"a": 4.578, "b": 6.665, "c": 13.72}, "sites": [["Hf", "4g", 0, 0.2507, 0], ["Hf", "8l", 0, 0.2497, 0.3327], ["Nb", "2b", 0, 0.5, 0.5], ["Rh", "2c", 0.5, 0.5, 0], ["Rh", "4i", 0, 0, 0.1697], ["Rh", "4j", 0.5, 0, 0.3322]], "relaxed_in": "r²SCAN", "starting_structure": "a calculated one from the Alexandria database"}, "ground_state": {"method": "r²SCAN", "program": "dft", "energy_above_hull_meV_per_atom": 30, "magnetic_order": "none"}, "notes_on_the_results": {"notes": ["The free electrons' plasma energy is 3.82 eV (3.6 along a, 4.5 along b and 3.3 along c). The plasmon is given for light polarised along b, where the crystal conducts best. That polarisation's ε₁ first rises through zero at 2.23 eV, but with an ε₂ of 16 that is too damped to count as a plasmon. The lowest zero that is sharp, or has little loss, is the plasmon at 12.72 eV.", "For light polarised along b, the ε₂ of the transitions between bands is already over 1 at 0.3 eV, the lowest energy that is looked at, so no onset is given. A clear window, in which it stays under 1 just above the plasmon, is looked for only where the plasmon lies under 5 eV.", "At 633 nm, depending on the polarisation, it reflects 61% along a, 55% along b and 60% along c, a contrast of 6 points.", "The absorption of a small sphere of it in water has no strong, clear peak between 0.5 and 5 eV, but rises to 41 μm² per μm³ by 5 eV. The sphere's plasmon needs ε₁ near −3.5 and a small ε₂.", "From 2.82 eV to 3.35 eV, ε₁ is negative for one polarisation and positive for another, and that is the widest of several such stretches. But to count as hyperbolic it has to be larger in size than ε₂ in both, and no such range is 0.05 eV wide. Within that stretch it comes nearest at 3.04 eV, where ε is 2.1 + 13i along a, 1.6 + 13i along b and −1.8 + 14i along c."]}, "run_times": {"this_property": ["r²SCAN single point with independent-particle optics (12 atoms, 320 k-points, 160-point k-mesh for the optics, 251 bands, k·p interpolation between the k-points): 5.5 min on 4 vCPUs (AMD EPYC)."]}}